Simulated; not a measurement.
{"formula": "Sn", "space_group": "Fd-3m", "property": "the elastic constants, and the bulk, shear and Young's moduli, in HSE06+D3", "method": {"name": "small strains in HSE06, starting from the crystal as relaxed in HSE06+D3", "program": "dft", "run_in": "HSE06+D3", "as_run": ["The DFT code strained the relaxed crystal in HSE06+D3. Its stresses are corrected for a coarse k-mesh by runs of r²SCAN+rVV10. r²SCAN has next to no gap there, so that correction is rough."], "in_general": "The crystal is relaxed in HSE06, with D3 dispersion if its ground state is in HSE06+D3 or has layers, chains or molecules, and strained slightly along each independent direction, in its magnetic order. Each cell's atoms are relaxed on a coarse k-mesh, and r²SCAN's change of stress on a fine one corrects for that, except in magnetic, correlated or nearly gapless insulators. The moduli are Hill's means at 0 K. The DFT code relaxes the crystal and each strained cell's atoms, and gives the stresses. Our own scripts combine them and fit the constants."}, "caution": "Some of these results are doubtful; see the notes after them.", "values": {"bulk_modulus_in_HSE06+D3_in_GPa": 49, "shear_modulus_in_HSE06+D3_in_GPa": 29, "Young's_modulus_in_HSE06+D3_in_GPa": 72}, "structure": {"origin_choice": 2, "cell": {"a": 6.461}, "sites": [["Sn", "8a", 0.125, 0.125, 0.125]], "relaxed_in": "HSE06+D3", "starting_structure": "a measured one from the Crystallography Open Database"}, "notes_on_the_results": {"notes": ["The DFT code strained the relaxed crystal in HSE06+D3. Its stresses are corrected for a coarse k-mesh by runs of r²SCAN+rVV10. r²SCAN has next to no gap there, so that correction is rough.", "Elastic constants in GPa (atoms relaxed under strains of about 2%): C₁₁ = 75.5, C₁₂ = 35.8, C₄₄ = 36.6.", "A polycrystal, by Hill's mean: bulk modulus 49.0 GPa, shear modulus 28.6 GPa, Young's modulus 71.9 GPa, Poisson's ratio 0.26.", "With 1,000 k-points on the coarse mesh in place of 729, the bulk and shear moduli are 49.1 and 28.5 GPa, and single strains' stiffnesses move by up to 1%.", "Held at the hybrid's lattice and not its own, and with its atoms relaxed, r²SCAN+rVV10 gives a bulk modulus of 52.8 GPa and a shear modulus of 26.3 GPa."], "on_the_method": {"caveats": ["With 1,000 k-points on the coarse mesh in place of 729, the bulk and shear moduli are 49.1 and 28.5 GPa, and single strains' stiffnesses move by up to 1%."]}}, "run_times": {"this_calculation": ["r²SCAN+rVV10 relaxation in a fixed cell for the elastic constants, 3 runs (2 atoms, 18×18×18 k-mesh): from 13 s (1 step) to 68 s (3 steps) on 16 vCPUs (Intel Xeon), summing to 1.8 min.", "HSE06+D3 relaxation in a fixed cell for the elastic constants, 2 runs (2 atoms, 9×9×9 k-mesh): 33 s (1 step) and 5.2 min (3 steps) on 16 vCPUs (Intel Xeon).", "r²SCAN+rVV10 single point for the elastic constants, 6 runs (2 atoms): from 4 s (10×10×10 k-mesh) to 15 s (18×18×18 k-mesh) on 4 vCPUs, summing to 48 s.", "HSE06+D3 single point for the elastic constants, 2 runs (2 atoms, 10×10×10 k-mesh): 41 to 79 s each on 16 vCPUs.", "Together these used 2.6 vCPU-hours."]}}